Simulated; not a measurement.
{"formula": "Eu2VF8", "space_group": "P-1", "property": "lattice thermal conductivity", "of": {"temperature_K": 300}, "method": {"name": "the phonons' Boltzmann equation by relaxation times, with three-phonon and isotope scattering but none by electrons or spins, and wave-like tunnelling between branches, on forces from r²SCAN+U", "program": "The DFT code and phono3py 4.13, with our own scripts for the force constants", "known_error": "In our tests near 300 K, some in PBEsol, crystals that were too anharmonic for this method or had imaginary modes came out at 0.3 to 4 times the measured value."}, "notes": ["The crystal is taken as perfectly ordered, and any mixing of its elements on one kind of site, as in a solid solution, would usually lower the conductivity, and greatly if their masses differ widely.", "The forces are those of the ferromagnetic state that was calculated, at 0 K. Heat that the spins carry is left out, and so is their scattering of phonons. That scattering would lower the lattice's part, above all where the spins are disordered. In r²SCAN+U the crystal has no gap, or one of under 0.1 eV. Heat that electrons carry, which is most of a good metal's, is left out, and so is their scattering of phonons. In our test, InAs, InSb and black phosphorus, whose calculated gaps are under 0.1 eV, came within 13% of their measured conductivities. Cu, TiC and θ-TaN came within 15% of the lattice's part in published calculations that have that scattering, but W was 4 times as high. Al was about 2 to 3.5 times as high as published even without it. TiN, HfN, TaC and NbC, which were checked for their high values, were 4 to 9 times as high as published lattice parts.", "An element's sites are numbered in the order in which the structure lists them.", "The supercells' electrons are smeared by 0.2 eV, which weakens any anomaly that comes from the Fermi surface.", "Wavevectors q are in the reciprocal axes of the conventional cell.", "The remaining notes are on the crystal's structure and ground state.", "The crystal's structure is within 0.1 Å of space group C2/m.", "r²SCAN can make the volume of a compound of divalent Eu 5% too small. It also binds trivalent Eu too weakly, by about 0.6 eV for each Eu atom beyond its usual error, in our test against measurement.", "r²SCAN+U can choose the wrong magnetic order, or give one to a crystal that really has none.", "With a U, an order of the d orbitals can distort a crystal far more than it really does."], "caution": "Some of these results are doubtful; see the notes after them.", "structure": {"cell": {"a": 4.643, "b": 6.088, "c": 6.176, "alpha": 73.84, "beta": 74.59, "gamma": 74.21}, "sites": [["Eu", "2i", 0.3673, 0.328, 0.3321], ["V", "1a", 0, 0, 0], ["F", "2i", 0.1935, 0.5849, 0.5895], ["F", "2i", 0.2371, 0.1227, 0.1203], ["F", "2i", 0.2606, 0.6861, 0.0491], ["F", "2i", 0.2619, 0.0478, 0.6802]], "relaxed_in": "r²SCAN+U (U = 1 eV on V)", "starting_structure": "a guess, made by putting other elements into another crystal's structure, and relaxing or resizing it with learned potentials"}, "values": {"conductivity_W_per_m_K": null}, "ground_state": {"method": "r²SCAN+U", "program": "dft", "energy_above_hull_meV_per_atom": 0, "magnetic_order": "ferromagnetic", "kind_of_order_is_decided_in_this_method": false}, "notes_on_the_results": {"notes": ["Those differ slightly, which adds to the error of any difference between the runs, and can by itself fail a check.", "The conductivity isn't settled, since the fitted force constants give imaginary phonons, among them one of 40i cm⁻¹ at q = (1/2, 0, 0) (in the Brillouin zone of P-1), with 99% of its kinetic energy on F (56% on F2 and 21% on F4). That may be the fit's error or a real instability.", "With the imaginary modes simply left out, phono3py gives 2.1 W/(m K) at 300 K, as a mean over directions, with principal values from 1.5 to 2.7. That is by relaxation times and tunnelling, and without four-phonon scattering. It may be far off, and counts as no value. In our test in DFT, five real crystals with modes of up to 110i cm⁻¹ came out at 0.3 to 1.9 times their measured conductivities.", "Its harmonic spectrum, by frozen waves, leaves it unsettled whether any mode is imaginary. The lowest came out at 42i cm⁻¹ at q = (1/2, 0, 0).", "The remaining notes are on the crystal's structure and ground state.", "The crystal's relaxation began in space group C2/m with 11 atoms in the primitive cell, and didn't keep that symmetry.", "Its Eu has a moment of about 6 μB, which marks it as trivalent, or nearly so. The real trivalent ion has no moment in its ground state, since its orbital moment, which is left out here, cancels its spin. r²SCAN+U also puts its one empty majority-spin 4f level at or just above the Fermi level, which closes any real gap or makes it far too narrow.", "The magnetic order is undecided, since the lowest states are too close to rank with confidence.", "The ground state's Fermi level lies less than 0.1 eV above a gap of about 0.4 eV, with 1 electron between them for every 11 atoms, and less than 0.1 eV below a gap of about 0.7 eV, with 1 hole between them for every 11 atoms. r²SCAN puts europium's filled 4f states too high, which often closes a gap, and then makes its magnetic order unreliable. In that functional the crystal's electrons nearly fill whole bands, so the real one may well be a semiconductor."]}, "run_times": {"this_property": ["Drawing of randomly displaced supercells: 3 s on 4 vCPUs (AMD EPYC).", "r²SCAN+U single point, 69 runs (spin-polarised): from 62 s (66 atoms, 16 k-points) to 50 min (88 atoms, 16 k-points) on 16 vCPUs, summing to 17 h.", "r²SCAN+U single point, 2 runs (110 atoms, spin-polarised): 15 min (16 k-points) and 24 min (24 k-points) on 32 vCPUs (Intel Xeon).", "r²SCAN+U single point, with its SCF unconverged, 2 runs (110 atoms, 12 k-points, spin-polarised): 90 min to 3.0 h each on 16 vCPUs (Intel Xeon).", "r²SCAN+U single point, with its SCF unconverged, 2 runs (110 atoms, 16 k-points, spin-polarised): 92 to 99 min each on 32 vCPUs.", "r²SCAN+U single point, 2 runs (110 atoms, 12 k-points, spin-polarised): 5.1 to 12 h each on 32 vCPUs (Intel Xeon).", "r²SCAN+U single point, out of memory (110 atoms, 16 k-points, spin-polarised): 14 s on 32 vCPUs (Intel Xeon).", "phono3py, harmonic phonons, after a fit of force constants to given forces (11 atoms, 891 q-points): 2.9 min on 16 vCPUs (AMD EPYC).", "phono3py, phonon Boltzmann transport by relaxation times with three-phonon scattering, after a fit of force constants to given forces (11 atoms, 891 q-points): 7.1 min on 16 vCPUs (AMD EPYC).", "Together these used 1017 vCPU-hours."]}}